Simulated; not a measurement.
{"formula": "LiTl3Cr2Cl9", "space_group": "P-3m1", "property": "magnetic ground state among collinear orders", "method": {"name": "r²SCAN+U (U = 1 eV on Cr)", "program": "dft", "known_error": "On oxides and halides with a U in our tests, it told rightly whether a magnet has a net moment or is an antiferromagnet in 158 of 184, missed measured ordered moments by 0.3 μB on average, and gave an order to 10 of 11 that really have none. Its competing phases and elements may have used any of our builds. Put on one zero, their energies agreed within 0.13 meV per atom in nine of ten, but about one magnetic run in fifty ended in another state."}, "notes": ["The moments are spins alone, and a site's is that within a sphere whose radius is about 0.4 of its atom's shortest bond.", "A label such as Cl1 counts that element's sites, in the structure's order.", "The values with spin–orbit coupling rest on a further run, with no atom moved and the spins started along c. All the others leave it out.", "In our tests on five chlorides and bromides, the gap in r²SCAN with a U was up to 1.5 eV too narrow."], "caution": "Some of these results are doubtful; see the notes after them.", "values": {"magnetic_order": "ferromagnetic", "kind_of_order_is_decided_in_this_method": false, "net_moment_μB_per_formula_unit": 7.0, "magnetisation_T": 0.23, "site_moments_μB": {"Cr": 3.12, "Cl1": -0.02}, "with_spin_orbit": {"sizes_of_spin_moments_μB": {"Cr": 3.12}, "net_spin_moment_μB_per_formula_unit": 7.0}, "without_it_on_the_same_k_points": {"sizes_of_spin_moments_μB": {"Cr": 3.12}, "net_spin_moment_μB_per_formula_unit": 7.0}, "list_of_orders": [{"order": "parallel spins", "energy_meV_per_magnetic_atom": 0}, {"order": "spins opposed in none of the Cr–Cr pairs at 4.92 Å, none at 4.98 Å and 1/3 at 6.93 Å", "energy_meV_per_magnetic_atom": 0.8}, {"order": "spins opposed in half of the Cr–Cr pairs at 4.92 Å, none at 4.98 Å and all at 6.93 Å", "energy_meV_per_magnetic_atom": 1.4}, {"order": "spins opposed in half of the Cr–Cr pairs at 4.92 Å, none at 4.98 Å and 2/3 at 6.93 Å", "energy_meV_per_magnetic_atom": 1.6}, {"order": "spins opposed in all of the Cr–Cr pairs at 4.92 Å, all at 4.98 Å and none at 6.93 Å", "energy_meV_per_magnetic_atom": 171}]}, "structure": {"cell": {"a": 6.964, "c": 8.548}, "sites": [["Li", "1a", 0, 0, 0], ["Tl", "1b", 0, 0, 0.5], ["Tl", "2d", "1/3", "2/3", 0.1489], ["Cr", "2d", "1/3", "2/3", 0.6682], ["Cl", "3f", 0.5, 0, 0.5], ["Cl", "6i", 0.1704, 0.8296, 0.8255]], "relaxed_in": "r²SCAN+U (U = 1 eV on Cr)", "starting_structure": "a calculated one from the Alexandria database"}, "ground_state": {"method": "r²SCAN+U", "program": "dft", "energy_above_hull_meV_per_atom": 26}, "notes_on_the_results": {"notes": ["By their coarse meshes of k-points, the list's energies can be several meV off.", "The magnetic order is undecided, since the lowest states are too close to rank with confidence. The values are for one of them. The pairs that Cl bridges at over 140° are Cr–Cl–Cr at 4.94 Å (180°).", "This is the lowest state found from 13 collinear starts. The list's distances and energies, per Cr, are from rougher runs with fewer k-points, on the structure relaxed from parallel spins. In the rougher runs, an opposed order at +3.5 meV per Cr has a gap in r²SCAN+U that is 0.12 eV wider than parallel spins'. The list leaves out further states, from +3.5 up. In the list, the state at +171 is a metal.", "In its magnetic order, a distortion strains the crystal by up to 0.8% and shifts atoms by up to 0.06 Å, which is averaged out in the structure that is given. Before that averaging, Cr has 6 Cl (2 at 2.34, 3 at 2.46 and 1 at 2.49 Å).", "The electrons with a U may settle in several states, and this is the lowest that a search found in this cell. A run that starts from free atoms' orbitals, with high parallel spins, ends instead in a metal. That lies 3 meV per atom above the lowest state that a search of the orbitals finds, with both on a starting guess that a learned potential had relaxed and DFT hadn't."]}}